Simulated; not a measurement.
{"series": "A molecule breaks one of a surface atom's bonds (the proton's relay: none; the surface: diamond(100)-(2×1), with one H on each dimer atom; the site: 1; the bond: to H; the atom's end groups: H; the atom's bonds to the solid: 3)", "what_changes": "the etchant", "about": "These values are gathered from the members' own records, and the series may have further members that aren't given here. A pair of members is compared in the methods that have both. The methods disagree on it if two put it in opposite orders, each by more than any stated margin, and it's otherwise too close to tell if one is within that margin. Signs are counted likewise. A percentage is null where the mean size is within the margin. Agreement between methods doesn't show that they're right.", "quantities": [{"quantity": "the barrier from the lowest earlier minimum on the surface to the saddle, in eV", "methods_and_checks": ["Plane-wave PAW DFT on slabs in VASP 6.6.1, with no zero-point terms. A learned potential proposed the structures, r²SCAN+rVV10 converged them, and any other method is a single point on those. Where 17 saddles from the same search were set against experiments, mostly for small molecules on silicon and metals, r²SCAN+rVV10's energy from the gas was off by 0.38 eV on average (70% of their mean size), and too low in 16. Against seven measured activation energies of eliminations from silanes, halodisilanes and germanes in the gas, r²SCAN+rVV10 with zero-point terms was off by 0.18 eV on average (8%), and missed our mark on the changes between like reactions (0.28 eV off, or about 100% of their mean size). On those molecules ωB97M-V (7%) and CCSD(T) (5%) met our marks. The highest step of one atom's removal didn't predict the measured activation energies of eight whole etches of Si and SiO₂, and missed our mark. Three of those, all by halogens or their atoms, had a stage for which no path to a stable product was found, and the other five were off by 0.8 eV on average (about 80%). These checks, and any counts of repeated searches, are from calculations in our DFT code, another code. The quickest 26 of 28 steps that were searched afresh in both codes had the same sort of outcome, though in one a search found only a part of the path. Their r²SCAN+rVV10 barriers and other energies differed by a mean 0.018 eV (under 2%), and by at most 0.05 eV but for two reaction energies (0.13 and 0.28 eV), whose searches probably found different products. The other 2 weren't compared. RPBE has no dispersion term, so can put a state that dispersion binds, as it does a large adsorbed molecule, far too high. The methods' agreement is therefore also counted without it. A value “on a cluster” is a hybrid's on the slab, corrected to the named method on a cluster that is cut from it, and so isn't independent of that hybrid's."], "members": [{"member": "HCl", "r²SCAN+rVV10": 3.21, "CCSD(T) on a cluster": 3.86, "HSE06-D3(BJ)": 3.47, "rev-vdW-DF2": 3.03, "RPBE": 3.15, "ωB97M-V on a cluster": 3.6}, {"member": "HF", "r²SCAN+rVV10": 3.92, "CCSD(T) on a cluster": 4.53, "HSE06-D3(BJ)": 4.23, "rev-vdW-DF2": 3.66, "RPBE": 3.85, "ωB97M-V on a cluster": 4.25}, {"member": "H₂O", "r²SCAN+rVV10": 4.43, "HSE06-D3(BJ)": 4.78, "rev-vdW-DF2": 4.22, "RPBE": 4.35}], "agreement": {"margin": 0.03, "all methods but CCSD(T) on a cluster and RPBE and ωB97M-V on a cluster": {"on_each_member's_sign": {"agree": 3, "disagree": 0}, "on_each_pair's_order": {"agree": 3, "disagree": 0}}, "all methods": {"on_each_member's_sign": {"agree": 3, "disagree": 0}, "on_each_pair's_order": {"agree": 3, "disagree": 0}}, "HSE06-D3(BJ) against r²SCAN+rVV10": {"on_each_member's_sign": {"agree": 3, "disagree": 0}, "on_each_pair's_order": {"agree": 3, "disagree": 0}, "mean_difference": 0.307, "mean_absolute_difference_as_percent_of_the_mean_size": 8.0, "mean_absolute_difference_in_changes_between_members_as_percent_of_their_mean_size": 7.4}, "rev-vdW-DF2 against r²SCAN+rVV10": {"on_each_member's_sign": {"agree": 3, "disagree": 0}, "on_each_pair's_order": {"agree": 3, "disagree": 0}, "mean_difference": -0.217, "mean_absolute_difference_as_percent_of_the_mean_size": 5.6, "mean_absolute_difference_in_changes_between_members_as_percent_of_their_mean_size": 6.6}, "RPBE against r²SCAN+rVV10": {"on_each_member's_sign": {"agree": 3, "disagree": 0}, "on_each_pair's_order": {"agree": 3, "disagree": 0}, "mean_difference": -0.07, "mean_absolute_difference_as_percent_of_the_mean_size": 1.8, "mean_absolute_difference_in_changes_between_members_as_percent_of_their_mean_size": 1.6}, "CCSD(T) on a cluster against r²SCAN+rVV10": {"on_each_member's_sign": {"agree": 2, "disagree": 0}, "on_each_pair's_order": {"agree": 1, "disagree": 0}, "mean_difference": 0.63, "mean_absolute_difference_as_percent_of_the_mean_size": 17.7, "mean_absolute_difference_in_changes_between_members_as_percent_of_their_mean_size": 5.6}, "ωB97M-V on a cluster against r²SCAN+rVV10": {"on_each_member's_sign": {"agree": 2, "disagree": 0}, "on_each_pair's_order": {"agree": 1, "disagree": 0}, "mean_difference": 0.36, "mean_absolute_difference_as_percent_of_the_mean_size": 10.1, "mean_absolute_difference_in_changes_between_members_as_percent_of_their_mean_size": 8.5}}}, {"quantity": "the largest rise on the whole way from the reactants to the products, any desorption included, in eV", "methods_and_checks": ["Plane-wave PAW DFT on slabs in VASP 6.6.1, with no zero-point terms. A learned potential proposed the structures, r²SCAN+rVV10 converged them, and any other method is a single point on those. Where 17 saddles from the same search were set against experiments, mostly for small molecules on silicon and metals, r²SCAN+rVV10's energy from the gas was off by 0.38 eV on average (70% of their mean size), and too low in 16. Against seven measured activation energies of eliminations from silanes, halodisilanes and germanes in the gas, r²SCAN+rVV10 with zero-point terms was off by 0.18 eV on average (8%), and missed our mark on the changes between like reactions (0.28 eV off, or about 100% of their mean size). On those molecules ωB97M-V (7%) and CCSD(T) (5%) met our marks. The highest step of one atom's removal didn't predict the measured activation energies of eight whole etches of Si and SiO₂, and missed our mark. Three of those, all by halogens or their atoms, had a stage for which no path to a stable product was found, and the other five were off by 0.8 eV on average (about 80%). These checks, and any counts of repeated searches, are from calculations in our DFT code, another code. The quickest 26 of 28 steps that were searched afresh in both codes had the same sort of outcome, though in one a search found only a part of the path. Their r²SCAN+rVV10 barriers and other energies differed by a mean 0.018 eV (under 2%), and by at most 0.05 eV but for two reaction energies (0.13 and 0.28 eV), whose searches probably found different products. The other 2 weren't compared. RPBE has no dispersion term, so can put a state that dispersion binds, as it does a large adsorbed molecule, far too high. The methods' agreement is therefore also counted without it. A value “on a cluster” is a hybrid's on the slab, corrected to the named method on a cluster that is cut from it, and so isn't independent of that hybrid's."], "members": [{"member": "HCl", "r²SCAN+rVV10": 3.21, "CCSD(T) on a cluster": 3.86, "HSE06-D3(BJ)": 3.47, "rev-vdW-DF2": 3.03, "RPBE": 3.22, "ωB97M-V on a cluster": 3.6}, {"member": "HF", "r²SCAN+rVV10": 3.92, "CCSD(T) on a cluster": 4.53, "HSE06-D3(BJ)": 4.23, "rev-vdW-DF2": 3.66, "RPBE": 3.88, "ωB97M-V on a cluster": 4.25}, {"member": "H₂O", "r²SCAN+rVV10": 4.43, "HSE06-D3(BJ)": 4.78, "rev-vdW-DF2": 4.22, "RPBE": 4.41}], "agreement": {"margin": 0.03, "all methods but CCSD(T) on a cluster and RPBE and ωB97M-V on a cluster": {"on_each_member's_sign": {"agree": 3, "disagree": 0}, "on_each_pair's_order": {"agree": 3, "disagree": 0}}, "all methods": {"on_each_member's_sign": {"agree": 3, "disagree": 0}, "on_each_pair's_order": {"agree": 3, "disagree": 0}}, "HSE06-D3(BJ) against r²SCAN+rVV10": {"on_each_member's_sign": {"agree": 3, "disagree": 0}, "on_each_pair's_order": {"agree": 3, "disagree": 0}, "mean_difference": 0.307, "mean_absolute_difference_as_percent_of_the_mean_size": 8.0, "mean_absolute_difference_in_changes_between_members_as_percent_of_their_mean_size": 7.4}, "rev-vdW-DF2 against r²SCAN+rVV10": {"on_each_member's_sign": {"agree": 3, "disagree": 0}, "on_each_pair's_order": {"agree": 3, "disagree": 0}, "mean_difference": -0.217, "mean_absolute_difference_as_percent_of_the_mean_size": 5.6, "mean_absolute_difference_in_changes_between_members_as_percent_of_their_mean_size": 6.6}, "RPBE against r²SCAN+rVV10": {"on_each_member's_sign": {"agree": 3, "disagree": 0}, "on_each_pair's_order": {"agree": 3, "disagree": 0}, "mean_difference": -0.0167, "mean_absolute_difference_as_percent_of_the_mean_size": 0.6, "mean_absolute_difference_in_changes_between_members_as_percent_of_their_mean_size": 4.1}, "CCSD(T) on a cluster against r²SCAN+rVV10": {"on_each_member's_sign": {"agree": 2, "disagree": 0}, "on_each_pair's_order": {"agree": 1, "disagree": 0}, "mean_difference": 0.63, "mean_absolute_difference_as_percent_of_the_mean_size": 17.7, "mean_absolute_difference_in_changes_between_members_as_percent_of_their_mean_size": 5.6}, "ωB97M-V on a cluster against r²SCAN+rVV10": {"on_each_member's_sign": {"agree": 2, "disagree": 0}, "on_each_pair's_order": {"agree": 1, "disagree": 0}, "mean_difference": 0.36, "mean_absolute_difference_as_percent_of_the_mean_size": 10.1, "mean_absolute_difference_in_changes_between_members_as_percent_of_their_mean_size": 8.5}}}, {"quantity": "the saddle's energy from the gas, in eV", "methods_and_checks": ["Plane-wave PAW DFT on slabs in VASP 6.6.1, with no zero-point terms. A learned potential proposed the structures, r²SCAN+rVV10 converged them, and any other method is a single point on those. Where 17 saddles from the same search were set against experiments, mostly for small molecules on silicon and metals, r²SCAN+rVV10's energy from the gas was off by 0.38 eV on average (70% of their mean size), and too low in 16. Against seven measured activation energies of eliminations from silanes, halodisilanes and germanes in the gas, r²SCAN+rVV10 with zero-point terms was off by 0.18 eV on average (8%), and missed our mark on the changes between like reactions (0.28 eV off, or about 100% of their mean size). On those molecules ωB97M-V (7%) and CCSD(T) (5%) met our marks. The highest step of one atom's removal didn't predict the measured activation energies of eight whole etches of Si and SiO₂, and missed our mark. Three of those, all by halogens or their atoms, had a stage for which no path to a stable product was found, and the other five were off by 0.8 eV on average (about 80%). These checks, and any counts of repeated searches, are from calculations in our DFT code, another code. The quickest 26 of 28 steps that were searched afresh in both codes had the same sort of outcome, though in one a search found only a part of the path. Their r²SCAN+rVV10 barriers and other energies differed by a mean 0.018 eV (under 2%), and by at most 0.05 eV but for two reaction energies (0.13 and 0.28 eV), whose searches probably found different products. The other 2 weren't compared. RPBE has no dispersion term, so can put a state that dispersion binds, as it does a large adsorbed molecule, far too high. The methods' agreement is therefore also counted without it. A value “on a cluster” is a hybrid's on the slab, corrected to the named method on a cluster that is cut from it, and so isn't independent of that hybrid's."], "members": [{"member": "HCl", "r²SCAN+rVV10": 3.06, "CCSD(T) on a cluster": 3.72, "HSE06-D3(BJ)": 3.32, "rev-vdW-DF2": 2.9, "RPBE": 3.22, "ωB97M-V on a cluster": 3.46}, {"member": "HF", "r²SCAN+rVV10": 3.74, "CCSD(T) on a cluster": 4.41, "HSE06-D3(BJ)": 4.09, "rev-vdW-DF2": 3.53, "RPBE": 3.88, "ωB97M-V on a cluster": 4.11}, {"member": "H₂O", "r²SCAN+rVV10": 4.3, "HSE06-D3(BJ)": 4.67, "rev-vdW-DF2": 4.12, "RPBE": 4.41}], "agreement": {"margin": 0.03, "all methods but CCSD(T) on a cluster and RPBE and ωB97M-V on a cluster": {"on_each_member's_sign": {"agree": 3, "disagree": 0}, "on_each_pair's_order": {"agree": 3, "disagree": 0}}, "all methods": {"on_each_member's_sign": {"agree": 3, "disagree": 0}, "on_each_pair's_order": {"agree": 3, "disagree": 0}}, "HSE06-D3(BJ) against r²SCAN+rVV10": {"on_each_member's_sign": {"agree": 3, "disagree": 0}, "on_each_pair's_order": {"agree": 3, "disagree": 0}, "mean_difference": 0.327, "mean_absolute_difference_as_percent_of_the_mean_size": 8.8, "mean_absolute_difference_in_changes_between_members_as_percent_of_their_mean_size": 8.9}, "rev-vdW-DF2 against r²SCAN+rVV10": {"on_each_member's_sign": {"agree": 3, "disagree": 0}, "on_each_pair's_order": {"agree": 3, "disagree": 0}, "mean_difference": -0.183, "mean_absolute_difference_as_percent_of_the_mean_size": 5.0, "mean_absolute_difference_in_changes_between_members_as_percent_of_their_mean_size": 4.0}, "RPBE against r²SCAN+rVV10": {"on_each_member's_sign": {"agree": 3, "disagree": 0}, "on_each_pair's_order": {"agree": 3, "disagree": 0}, "mean_difference": 0.137, "mean_absolute_difference_as_percent_of_the_mean_size": 3.7, "mean_absolute_difference_in_changes_between_members_as_percent_of_their_mean_size": 4.0}, "CCSD(T) on a cluster against r²SCAN+rVV10": {"on_each_member's_sign": {"agree": 2, "disagree": 0}, "on_each_pair's_order": {"agree": 1, "disagree": 0}, "mean_difference": 0.665, "mean_absolute_difference_as_percent_of_the_mean_size": 19.6, "mean_absolute_difference_in_changes_between_members_as_percent_of_their_mean_size": 1.5}, "ωB97M-V on a cluster against r²SCAN+rVV10": {"on_each_member's_sign": {"agree": 2, "disagree": 0}, "on_each_pair's_order": {"agree": 1, "disagree": 0}, "mean_difference": 0.385, "mean_absolute_difference_as_percent_of_the_mean_size": 11.3, "mean_absolute_difference_in_changes_between_members_as_percent_of_their_mean_size": 4.4}}}, {"quantity": "the adsorption energy, in eV", "methods_and_checks": ["Plane-wave PAW DFT on slabs in VASP 6.6.1, with no zero-point terms. A learned potential proposed the structures, r²SCAN+rVV10 converged them, and any other method is a single point on those. Where 17 saddles from the same search were set against experiments, mostly for small molecules on silicon and metals, r²SCAN+rVV10's energy from the gas was off by 0.38 eV on average (70% of their mean size), and too low in 16. Against seven measured activation energies of eliminations from silanes, halodisilanes and germanes in the gas, r²SCAN+rVV10 with zero-point terms was off by 0.18 eV on average (8%), and missed our mark on the changes between like reactions (0.28 eV off, or about 100% of their mean size). On those molecules ωB97M-V (7%) and CCSD(T) (5%) met our marks. The highest step of one atom's removal didn't predict the measured activation energies of eight whole etches of Si and SiO₂, and missed our mark. Three of those, all by halogens or their atoms, had a stage for which no path to a stable product was found, and the other five were off by 0.8 eV on average (about 80%). These checks, and any counts of repeated searches, are from calculations in our DFT code, another code. The quickest 26 of 28 steps that were searched afresh in both codes had the same sort of outcome, though in one a search found only a part of the path. Their r²SCAN+rVV10 barriers and other energies differed by a mean 0.018 eV (under 2%), and by at most 0.05 eV but for two reaction energies (0.13 and 0.28 eV), whose searches probably found different products. The other 2 weren't compared. RPBE has no dispersion term, so can put a state that dispersion binds, as it does a large adsorbed molecule, far too high. The methods' agreement is therefore also counted without it. A value “on a cluster” is a hybrid's on the slab, corrected to the named method on a cluster that is cut from it, and so isn't independent of that hybrid's."], "members": [{"member": "HCl", "r²SCAN+rVV10": -0.15, "CCSD(T) on a cluster": -0.14, "HSE06-D3(BJ)": -0.16, "rev-vdW-DF2": -0.13, "RPBE": 0.07, "ωB97M-V on a cluster": -0.14}, {"member": "HF", "r²SCAN+rVV10": -0.18, "CCSD(T) on a cluster": -0.13, "HSE06-D3(BJ)": -0.14, "rev-vdW-DF2": -0.12, "RPBE": 0.03, "ωB97M-V on a cluster": -0.13}, {"member": "H₂O", "r²SCAN+rVV10": -0.13, "CCSD(T) on a cluster": -0.1, "HSE06-D3(BJ)": -0.11, "rev-vdW-DF2": -0.1, "RPBE": 0.06, "ωB97M-V on a cluster": -0.1}], "agreement": {"margin": 0.03, "all methods but CCSD(T) on a cluster and RPBE and ωB97M-V on a cluster": {"on_each_member's_sign": {"agree": 3, "disagree": 0}, "on_each_pair's_order": {"agree": 0, "disagree": 0, "too_close_to_tell": 3}}, "all methods": {"on_each_member's_sign": {"agree": 0, "disagree": 2, "too_close_to_tell": 1}, "on_each_pair's_order": {"agree": 0, "disagree": 0, "too_close_to_tell": 3}}, "HSE06-D3(BJ) against r²SCAN+rVV10": {"on_each_member's_sign": {"agree": 3, "disagree": 0}, "on_each_pair's_order": {"agree": 0, "disagree": 0, "too_close_to_tell": 3}, "mean_difference": 0.0167, "mean_absolute_difference_as_percent_of_the_mean_size": 15.2, "mean_absolute_difference_in_changes_between_members_as_percent_of_their_mean_size": 100.0}, "rev-vdW-DF2 against r²SCAN+rVV10": {"on_each_member's_sign": {"agree": 3, "disagree": 0}, "on_each_pair's_order": {"agree": 0, "disagree": 0, "too_close_to_tell": 3}, "mean_difference": 0.0367, "mean_absolute_difference_as_percent_of_the_mean_size": 23.9, "mean_absolute_difference_in_changes_between_members_as_percent_of_their_mean_size": 80.0}, "CCSD(T) on a cluster against r²SCAN+rVV10": {"on_each_member's_sign": {"agree": 3, "disagree": 0}, "on_each_pair's_order": {"agree": 0, "disagree": 0, "too_close_to_tell": 3}, "mean_difference": 0.03, "mean_absolute_difference_as_percent_of_the_mean_size": 19.6, "mean_absolute_difference_in_changes_between_members_as_percent_of_their_mean_size": 80.0}, "RPBE against r²SCAN+rVV10": {"on_each_member's_sign": {"agree": 0, "disagree": 2, "too_close_to_tell": 1}, "on_each_pair's_order": {"agree": 0, "disagree": 0, "too_close_to_tell": 3}, "mean_difference": 0.207, "mean_absolute_difference_as_percent_of_the_mean_size": 134.8, "mean_absolute_difference_in_changes_between_members_as_percent_of_their_mean_size": 60.0}, "ωB97M-V on a cluster against r²SCAN+rVV10": {"on_each_member's_sign": {"agree": 3, "disagree": 0}, "on_each_pair's_order": {"agree": 0, "disagree": 0, "too_close_to_tell": 3}, "mean_difference": 0.03, "mean_absolute_difference_as_percent_of_the_mean_size": 19.6, "mean_absolute_difference_in_changes_between_members_as_percent_of_their_mean_size": 80.0}}}, {"quantity": "the reaction energy, in eV", "methods_and_checks": ["Plane-wave PAW DFT on slabs in VASP 6.6.1, with no zero-point terms. A learned potential proposed the structures, r²SCAN+rVV10 converged them, and any other method is a single point on those. Where 17 saddles from the same search were set against experiments, mostly for small molecules on silicon and metals, r²SCAN+rVV10's energy from the gas was off by 0.38 eV on average (70% of their mean size), and too low in 16. Against seven measured activation energies of eliminations from silanes, halodisilanes and germanes in the gas, r²SCAN+rVV10 with zero-point terms was off by 0.18 eV on average (8%), and missed our mark on the changes between like reactions (0.28 eV off, or about 100% of their mean size). On those molecules ωB97M-V (7%) and CCSD(T) (5%) met our marks. The highest step of one atom's removal didn't predict the measured activation energies of eight whole etches of Si and SiO₂, and missed our mark. Three of those, all by halogens or their atoms, had a stage for which no path to a stable product was found, and the other five were off by 0.8 eV on average (about 80%). These checks, and any counts of repeated searches, are from calculations in our DFT code, another code. The quickest 26 of 28 steps that were searched afresh in both codes had the same sort of outcome, though in one a search found only a part of the path. Their r²SCAN+rVV10 barriers and other energies differed by a mean 0.018 eV (under 2%), and by at most 0.05 eV but for two reaction energies (0.13 and 0.28 eV), whose searches probably found different products. The other 2 weren't compared. RPBE has no dispersion term, so can put a state that dispersion binds, as it does a large adsorbed molecule, far too high. The methods' agreement is therefore also counted without it. A value “on a cluster” is a hybrid's on the slab, corrected to the named method on a cluster that is cut from it, and so isn't independent of that hybrid's."], "members": [{"member": "HCl", "r²SCAN+rVV10": 0.57, "CCSD(T) on a cluster": 0.63, "HSE06-D3(BJ)": 0.64, "rev-vdW-DF2": 0.5, "RPBE": 0.94, "ωB97M-V on a cluster": 0.62}, {"member": "HF", "r²SCAN+rVV10": 0.64, "CCSD(T) on a cluster": 0.83, "HSE06-D3(BJ)": 0.81, "rev-vdW-DF2": 0.62, "RPBE": 0.82, "ωB97M-V on a cluster": 0.75}, {"member": "H₂O", "r²SCAN+rVV10": 0.78, "CCSD(T) on a cluster": 0.89, "HSE06-D3(BJ)": 0.91, "rev-vdW-DF2": 0.73, "RPBE": 1.07, "ωB97M-V on a cluster": 0.87}], "agreement": {"margin": 0.03, "all methods but CCSD(T) on a cluster and RPBE and ωB97M-V on a cluster": {"on_each_member's_sign": {"agree": 3, "disagree": 0}, "on_each_pair's_order": {"agree": 3, "disagree": 0}}, "all methods": {"on_each_member's_sign": {"agree": 3, "disagree": 0}, "on_each_pair's_order": {"agree": 2, "disagree": 1}}, "HSE06-D3(BJ) against r²SCAN+rVV10": {"on_each_member's_sign": {"agree": 3, "disagree": 0}, "on_each_pair's_order": {"agree": 3, "disagree": 0}, "mean_difference": 0.123, "mean_absolute_difference_as_percent_of_the_mean_size": 18.6, "mean_absolute_difference_in_changes_between_members_as_percent_of_their_mean_size": 47.6}, "rev-vdW-DF2 against r²SCAN+rVV10": {"on_each_member's_sign": {"agree": 3, "disagree": 0}, "on_each_pair's_order": {"agree": 3, "disagree": 0}, "mean_difference": -0.0467, "mean_absolute_difference_as_percent_of_the_mean_size": 7.0, "mean_absolute_difference_in_changes_between_members_as_percent_of_their_mean_size": 23.8}, "CCSD(T) on a cluster against r²SCAN+rVV10": {"on_each_member's_sign": {"agree": 3, "disagree": 0}, "on_each_pair's_order": {"agree": 3, "disagree": 0}, "mean_difference": 0.12, "mean_absolute_difference_as_percent_of_the_mean_size": 18.1, "mean_absolute_difference_in_changes_between_members_as_percent_of_their_mean_size": 61.9}, "RPBE against r²SCAN+rVV10": {"on_each_member's_sign": {"agree": 3, "disagree": 0}, "on_each_pair's_order": {"agree": 2, "disagree": 1}, "mean_difference": 0.28, "mean_absolute_difference_as_percent_of_the_mean_size": 42.2, "mean_absolute_difference_in_changes_between_members_as_percent_of_their_mean_size": 90.5}, "ωB97M-V on a cluster against r²SCAN+rVV10": {"on_each_member's_sign": {"agree": 3, "disagree": 0}, "on_each_pair's_order": {"agree": 3, "disagree": 0}, "mean_difference": 0.0833, "mean_absolute_difference_as_percent_of_the_mean_size": 12.6, "mean_absolute_difference_in_changes_between_members_as_percent_of_their_mean_size": 28.6}}}]}